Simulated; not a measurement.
{"formula": "Na2Cu2PoO6", "space_group": "C2/m", "property": "Bader charges", "method": {"name": "r²SCAN+U (U = 3 eV on Cu), with Bader's analysis of the density", "program": "our DFT code", "known_error": "In our tests on over 100 crystals, our DFT code's and VASP's mean charges of an element differed by 0.01 e in the median, and by about 0.3 e at most, in perchlorates, where our DFT code's match a calculation with all the electrons."}, "notes": ["A Bader charge is not an oxidation state: in a salt it's usually smaller, and in an alloy it also counts how the atoms share the space.", "Our own script averages the atoms' charges, and gives any maximum of the density on a bond between two like atoms of a non-metal or metalloid to those atoms.", "The values leave out spin–orbit coupling.", "The remaining notes are on the crystal's structure and ground state.", "Nearly all the compounds of Po from which the hull is built are copies of like elements' compounds, so a missing competing phase is likelier than usual.", "In our tests on ten oxides and oxychlorides of divalent Cu, the gap in r²SCAN with a U missed measured ones by 0.4 eV on average, and was from 1.0 too narrow to 0.4 too wide.", "r²SCAN+U can choose the wrong magnetic order, or give one to a crystal that really has none."], "values": {"mean_charges_e": {"Na": 0.88, "Cu": 1.18, "Po": 2.94, "O": -1.18}, "mean_basin_volumes_Å3": {"Na": 8.3, "Cu": 10.4, "Po": 12.0, "O": 15.4}}, "structure": {"cell": {"a": 5.908, "b": 8.83, "c": 6.031, "beta": 114.55}, "sites": [["Na", "4g", 0, 0.185, 0], ["Cu", "4h", 0, 0.3372, 0.5], ["Po", "2c", 0, 0, 0.5], ["O", "4i", 0.2547, 0, 0.3358], ["O", "8j", 0.1902, 0.1735, 0.72]], "relaxed_in": "r²SCAN+U (U = 3 eV on Cu)", "starting_structure": "a guess, made by putting other elements into another crystal's structure, with its cell estimated from like compounds, by learned potentials and a fit to DFT's volumes"}, "ground_state": {"method": "r²SCAN+U", "program": "our DFT code", "energy_above_hull_meV_per_atom": 10, "magnetic_order": "antiferromagnetic"}, "run_times": {"this_property": ["Our DFT code, r²SCAN+U single point with Bader charges (22 atoms, 180 k-points, spin-polarised): 2.3 min on 16 vCPUs (Intel Xeon)."]}}